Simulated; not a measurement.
{"formula": "Rb3TlNp2Te6", "space_group": "C2/m", "property": "band gap", "method": {"name": "HSE06, without phonons or spin–orbit coupling", "program": "dft", "known_error": "In our tests HSE06 left no gap in two magnets that are measured to have one of about 1 eV or more."}, "notes": ["The calculation keeps the crystal's symmetry, so it could miss a gap that needs orbitals or charges to order, or atoms to pair.", "The remaining notes are on the crystal's structure and ground state.", "A partly filled 5f shell has several states in r²SCAN, and a calculation can end in one that is up to 0.1 eV per atom above the lowest, with another gap and another ranking of the magnetic orders. In our tests, r²SCAN's volumes for metals with moments on uranium, plutonium or americium ran from 6% too small to 15% too large.", "The ground state's moments on neptunium are the spins alone, without the orbital moments that spin–orbit coupling brings. The real moments on neptunium, and their order, may be quite different, and in many such metals they vanish.", "DFT can miss strong correlation in the 5f bands of neptunium, so the real states at the Fermi level may be quite different.", "The ground state's two gaps alone don't show whether spin–orbit coupling has inverted the bands.", "r²SCAN+rVV10 can give a metal moments that are too large, or that the real one lacks, and can choose the wrong order."], "caution": "The crystal's structure or ground state is in some doubt; see the notes after the results.", "values": {"band_gap_eV": 0.0}, "structure": {"cell": {"a": 8.014, "b": 13.83, "c": 8.806, "beta": 107.46}, "sites": [["Rb", "2a", 0, 0, 0], ["Rb", "4g", 0, 0.3442, 0], ["Tl", "2d", 0, 0.5, 0.5], ["Np", "4h", 0, 0.168, 0.5], ["Te", "4i", 0.21, 0, 0.7011], ["Te", "8j", 0.2513, 0.1791, 0.2931]], "relaxed_in": "r²SCAN+rVV10", "starting_structure": "a calculated one from the Alexandria database"}, "ground_state": {"method": "r²SCAN+rVV10", "program": "dft", "energy_above_hull_meV_per_atom": 39, "band_gap_eV": 0.0, "band_gap_with_spin_orbit_eV": 0.19, "magnetic_order": "ferromagnetic", "kind_of_order_is_decided_in_this_method": false}, "notes_on_the_results": {"notes": ["It isn't counted as a half-metal in HSE06: the minority spin has a gap of 2.64 eV, but the Fermi level lies at or beyond its lower edge.", "The remaining notes are on the crystal's structure and ground state.", "The magnetic order is undecided, since the lowest states are too close to rank with confidence."]}, "run_times": {"this_property": ["HSE06 single point with band energies, 4 runs (12 atoms, 36 k-points, bands at 11 k-points, spin-polarised): 9.0 to 29 min each on 32 vCPUs, summing to 70 min.", "PBEsol+U single point, 3 runs (12 atoms, 8 k-points, spin-polarised): 18 to 56 s each on 4 vCPUs (Intel Xeon), summing to 1.7 min.", "PBEsol+U search for the lowest filling of the orbitals (12 atoms, 8 k-points, spin-polarised, light settings): 38 s on 4 vCPUs (Intel Xeon).", "Together these used 38 vCPU-hours."]}}